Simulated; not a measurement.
{"stack_from_the_bottom_up": "Cu(111) | 4 atomic planes of TiN(001) | Cu(111)", "subject": "The electrical resistance and the adhesion of a thin crystalline layer between two conductors, as at the floor of a via in a chip's wiring.", "series": ["Conductors on both sides of 4 atomic planes of TiN(001) (what changes is the conductor, and with it the match of the lattices)", "Films of TiN(001) between two crystals of Cu(111) (what changes is the film's thickness)", "Liners between two crystals of Cu(111) (what changes is the liner, which is one sheet, a film of about 1 nm, or a few such films)"], "method": {"structure": "Plane-wave PAW r²SCAN in our DFT code, at 0 K, with a smooth cutoff centred on 510 eV and no spin–orbit coupling. The slab has 74 atoms and 27 Å², with vacuum beyond it and a dipole correction. Its crystals share one plane lattice, at which each bulk was relaxed along the normal. Each lead's outer planes keep that bulk's spacing, and the upper ones move as one block. The rest was relaxed with 28 k-points in the plane and 0.2 eV of Gaussian smearing, without spin.", "search": "The learned potentials PET-MAD-XS and PET-MAD proposed forms, in 360 relaxations and short anneals. Those varied each crystal's translation and twin, and the number of each lead's atoms at its face (by whole formula units), which come from or go to its bulk. 2 of 2 independent searches ended within 0.01 J/m² of PET-MAD's lowest. r²SCAN relaxed 6 forms, and the lowest that kept both leads' crystals whole is given. The faces, their terminations and orientation, and the repeat were chosen, and not searched. The interfaces were kept sharp, so mixing and reaction weren't tried.", "resistance": "Landauer transmission at zero bias between two semi-infinite perfect crystals, from plane-wave PAW DFT in our DFT code, in r²SCAN, PBEsol and LAK (the meta-GGA of Lebeda, Aschebrock and Kümmel), all on one structure. The junction's potential comes from a slab of 124 atoms, with about 15 Å or more of each crystal, k-points that span 38 Å or more, a Gaussian smearing of 0.1 eV and no search for lower electronic states. Each crystal's potential comes from a bulk run of its own. The plane waves fade out smoothly around 510 eV in r²SCAN, 480 eV in PBEsol and 570 eV in LAK. The conductance per area, G, is averaged over the electrons' energies at 300 K, with the atoms at rest, and is summed over 1,310 inequivalent k-points in r²SCAN, which the program refined. With G₁ and G₂ the perfect crystals' ballistic conductances, the specific resistance is 1/G − (1/G₁ + 1/G₂)/2, a formula that takes the arriving electrons' directions to be randomised. 1 fΩ m² is 10⁻¹⁵ Ω m².", "adhesion": "The work of adhesion parts two materials. A bare lead is left with a perfect, pure face, for which any atoms come from or go to its bulk, and a film stays on its other side. The stack has the same layers from both ends, so only its upper side was parted. Each half keeps the stack's plane lattice, and was shaken and relaxed by r²SCAN, with no search for reconstructions. The energies are single points with 64 k-points and 0.15 eV of smearing, extrapolated to none, each with a search for lower electronic states, which tries other magnetic orders in r²SCAN only. PBEsol and RPBE use r²SCAN's structures, scaled evenly to their own mean volume of the two leads."}, "checks_and_errors": {"resistance": "This method missed its lab check. On sharp joins of 27 pairs of elemental metals, the main method differed from the resistances measured in cold, mostly sputtered multilayers by a factor of 1.8 on average, with 16 too high, and several off by over threefold. A magnet counted by a quarter of the sum of its two spins' resistances. Without the 4 pairs that mix most in those samples the mean factor was 1.6. Where two pairs' measurements differ by over 75%, it ordered them rightly 83% of the time. Through a layer of h-BN it was many orders of magnitude under the one measurement, whose transferred sheet may not have been in clean contact. We found no usable measurement for a conducting liner, a residue or a compound's join. As a second code, SIESTA with TBtrans repeated 88 of our smaller junctions in PBEsol, on the same structures and by the same formula. Of those, 53 had a liner or residue, and 81 were drawn at random. It gave no result on 2 more. It hadn't finished 2 more. Our DFT code's whole resistance differed from SIESTA's by a median 1.9%, and by at most 17%.", "adhesion": "Works of adhesion missed our lab check, on 12 similar pairs, nearly all with Cu. Clean cells at 0 K differed from the measurements, most of which were made hot, by 99% of their size on average (10 too high).", "our_tests_of_these_stacks": "In 12 stacks, longer leads with refined k-points moved the resistance by under 4%, but by 9% through graphene. In eight, denser k-points moved the work by under 1%. Relaxing 4 Å more of each lead moved the work by up to 3%, and the resistance by up to 4% in six joins and by 5, 9 and 21% through three crystalline films. In 11 such stacks drawn at random, a search of twice the effort from another seed found a form over 0.01 J/m² lower once, by 0.08 J/m². The match matters more: Mo(001) | TiN(001) | Mo(001) had about three times the resistance and twice the adhesion with Mo[100] along TiN[110], atom for atom, as with their cube axes aligned, at 8:9 cells.", "limits": "The film has no vacancies or grain boundaries, and its atoms are at rest, so it lacks a real film's own resistivity, and its resistance needn't rise with its thickness. A real liner is often amorphous, off its formula or oxidised. A small repeat has no widely spaced misfit dislocations, and fixes the crystals' orientation and strain."}, "layers_in_r²SCAN": {"lower Cu": {"crystal": "fcc", "surface_cells": 5, "principal_strains_in_the_plane_percent": [0.1, -1.1], "strain_along_the_normal_percent": 0.3}, "TiN": {"crystal": "rock salt", "surface_cells": 3, "principal_strains_in_the_plane_percent": [2.3, -0.3], "height_from_its_lowest_atom_to_its_highest_A": 6.38, "mean_and_largest_distance_of_an_atom_from_its_crystal's_site_A": [0.02, 0.04], "least_angle_between_its_closest_rows_of_metal_atoms_and_those_of_the_crystal_below_deg": 14}, "upper Cu": {"crystal": "fcc", "surface_cells": 5, "principal_strains_in_the_plane_percent": [0.1, -1.1], "strain_along_the_normal_percent": 0.3, "least_angle_between_its_closest_rows_of_metal_atoms_and_those_of_the_crystal_below_deg": 14, "orientation": "the lower lead's, turned by 180° about the normal"}, "atoms_added_to_the_lower_and_the_upper_lead's_perfect_face": [0, 0]}, "resistance": {"by_method": {"r²SCAN": {"specific_resistance_fOhm_m2": 2.28, "conductance_per_fOhm_m2": 0.3151, "perfect_crystal's_ballistic_conductance_per_fOhm_m2": 1.12, "percent_of_channels_reflected": 71.8, "program's_estimate_of_the_k_sum's_error_in_the_conductance_percent": 0.7}, "PBEsol": {"specific_resistance_fOhm_m2": 2.24, "conductance_per_fOhm_m2": 0.3186, "perfect_crystal's_ballistic_conductance_per_fOhm_m2": 1.12, "percent_of_channels_reflected": 71.5, "program's_estimate_of_the_k_sum's_error_in_the_conductance_percent": 0.8}, "LAK": {"specific_resistance_fOhm_m2": 2.31, "conductance_per_fOhm_m2": 0.3119, "perfect_crystal's_ballistic_conductance_per_fOhm_m2": 1.12, "percent_of_channels_reflected": 72.1, "program's_estimate_of_the_k_sum's_error_in_the_conductance_percent": 0.7}}, "range_across_methods_as_percent_of_their_mean": 3.0, "what_it_adds_to_a_via_of_10_by_10_nm_in_r²SCAN_ohm": 22.8}, "adhesion": {"TiN | upper Cu": {"work_of_adhesion_J_m2": {"r²SCAN": 1.35, "PBEsol": 1.46, "RPBE": 0.74}, "work_functions_of_the_parted_faces_in_r²SCAN_eV": {"lower half": 2.81, "upper half": 4.87}}}, "bonds_and_charges_in_r²SCAN": {"lower Cu | TiN": {"spacing_of_the_two_first_layers_A": 2.4, "their_ranges_of_heights_A": [0.54, 0.07], "pairs_of_the_two_materials": {"Cu-N": {"shortest_A": 2.14, "within_2.44_A": {"per_nm2": 7.3, "mean_A": 2.14}}, "Cu-Ti": {"shortest_A": 2.62, "within_3.32_A": {"per_nm2": 40.1, "mean_A": 2.94}}}, "atoms_at_the_interface": {"lower Cu": {"Cu": {"atoms": 5, "mean_bader_charge_e": -0.07}}, "TiN": {"Ti": {"atoms": 3, "mean_bader_charge_e": 1.83}, "N": {"atoms": 3, "mean_bader_charge_e": -1.72}}}}, "TiN | upper Cu": {"spacing_of_the_two_first_layers_A": 2.4, "their_ranges_of_heights_A": [0.07, 0.54], "pairs_of_the_two_materials": {"N-Cu": {"shortest_A": 2.14, "within_2.44_A": {"per_nm2": 7.3, "mean_A": 2.14}}, "Ti-Cu": {"shortest_A": 2.62, "within_3.32_A": {"per_nm2": 40.1, "mean_A": 2.94}}}, "atoms_at_the_interface": {"TiN": {"Ti": {"atoms": 3, "mean_bader_charge_e": 1.83}, "N": {"atoms": 3, "mean_bader_charge_e": -1.72}}, "upper Cu": {"Cu": {"atoms": 5, "mean_bader_charge_e": -0.07}}}}, "the leads' deeper relaxed planes": {"lower Cu": {"Cu": {"atoms": 10, "mean_bader_charge_e": 0.01}}, "upper Cu": {"Cu": {"atoms": 10, "mean_bader_charge_e": 0.01}}}, "net_bader_charge_e_per_nm2": {"lower Cu": -1.0, "TiN": 2.1, "upper Cu": -1.0}}, "structure": {"about": "The relaxed slab. Its first 10 atoms and its next 10 are perfect crystal, which the lower and the upper lead continue.", "cell_A": [[4.3303, 0.0, 0.0], [-2.1652, 6.3302, 0.0], [0.0, 0.0, 42.0]], "atoms_A": [["Cu", 1.505, 5.064, 8.572], ["Cu", 3.671, 1.266, 8.572], ["Cu", -0.66, 3.798, 8.572], ["Cu", 1.505, 0.0, 8.572], ["Cu", 1.505, 2.532, 8.572], ["Cu", 2.964, 0.0, 6.5], ["Cu", 2.964, 2.532, 6.5], ["Cu", -1.366, 5.064, 6.5], ["Cu", 0.799, 1.266, 6.5], ["Cu", 0.799, 3.798, 6.5], ["Cu", 1.508, 2.954, 32.137], ["Cu", 1.508, 0.421, 32.137], ["Cu", -0.657, 4.22, 32.137], ["Cu", 3.673, 1.688, 32.137], ["Cu", 1.508, 5.486, 32.137], ["Cu", 0.802, 4.22, 34.209], ["Cu", 0.802, 1.688, 34.209], ["Cu", -1.363, 5.486, 34.209], ["Cu", 2.967, 2.954, 34.209], ["Cu", 2.967, 0.421, 34.209], ["Cu", 3.683, 1.246, 14.675], ["Cu", -0.659, 3.875, 15.086], ["Cu", 1.521, -0.005, 14.55], ["Cu", 1.506, 2.445, 15.083], ["Cu", 1.518, 5.076, 14.676], ["Cu", 2.882, 2.558, 12.807], ["Cu", -1.395, 5.031, 12.655], ["Cu", 0.771, 1.29, 12.654], ["Cu", 0.717, 3.762, 12.809], ["Cu", 2.969, -0.005, 12.605], ["Cu", 2.191, 3.784, 10.656], ["Cu", 0.073, -0.001, 10.603], ["Cu", 0.027, 2.544, 10.657], ["Cu", 0.056, 5.048, 10.626], ["Cu", 2.222, 1.281, 10.627], ["Ti", 1.49, 4.228, 17.232], ["Ti", 1.49, -0.006, 17.165], ["Ti", -0.675, 2.084, 17.23], ["N", 1.492, 6.323, 17.235], ["N", 1.492, 2.113, 17.2], ["N", -0.673, 4.2, 17.198], ["Ti", 1.491, 6.32, 19.312], ["Ti", 1.491, 2.092, 19.301], ["Ti", -0.674, 4.225, 19.291], ["N", -0.674, 2.104, 19.279], ["N", 1.491, 4.209, 19.272], ["N", -0.674, 6.323, 19.266], ["Ti", -0.674, 2.112, 21.407], ["Ti", 1.491, 4.215, 21.397], ["Ti", -0.674, 6.31, 21.417], ["N", -0.674, 4.211, 21.442], ["N", 3.656, -0.005, 21.437], ["N", 1.491, 2.1, 21.429], ["Ti", -0.676, 4.21, 23.543], ["Ti", 1.49, 6.306, 23.477], ["Ti", 1.49, 2.12, 23.478], ["N", 1.492, 0.005, 23.511], ["N", -0.673, 2.092, 23.508], ["N", 1.493, 4.212, 23.473], ["Cu", 1.519, 5.462, 26.033], ["Cu", 1.519, 2.962, 26.032], ["Cu", 1.507, 0.332, 25.622], ["Cu", -0.643, 4.212, 26.159], ["Cu", 3.672, 1.762, 25.624], ["Cu", 2.884, 0.446, 27.9], ["Cu", 0.806, 4.213, 28.103], ["Cu", 0.719, 1.65, 27.9], ["Cu", -1.392, 5.508, 28.053], ["Cu", 2.938, 2.919, 28.054], ["Cu", 2.194, 1.673, 30.053], ["Cu", 0.059, 5.5, 30.081], ["Cu", 0.058, 2.937, 30.082], ["Cu", 0.029, 0.433, 30.052], ["Cu", 2.241, 4.218, 30.105]]}, "run_times": ["r²SCAN relaxation of a bulk crystal, in our DFT code, 2 runs (1 to 2 atoms): 4 to 6 s each on 8 vCPUs (AMD EPYC).", "r²SCAN relaxation of the bulk crystals on their common plane lattice, in our DFT code (1 atoms): 93 s on 8 vCPUs (AMD EPYC).", "search for the stack's forms with the learned potentials PET-MAD-XS and PET-MAD, 2 runs (74 atoms): 291 to 356 s each on 16 vCPUs (AMD EPYC, Intel Xeon).", "r²SCAN relaxation of the stack, in our DFT code, 6 runs (72 to 75 atoms): 17 to 33 s each on one H200.", "r²SCAN single point of a strained bulk crystal, in our DFT code (1 atoms): 40 s on 8 vCPUs (AMD EPYC).", "r²SCAN single point, in our DFT code, 2 runs (49 to 74 atoms): 42 to 53 s each on one H200.", "r²SCAN relaxation of one of the parted halves, in our DFT code (49 atoms): 12 s on one H200.", "PBEsol relaxation of a bulk crystal, in our DFT code (1 atoms): 6 s on 8 vCPUs (AMD EPYC).", "PBEsol single point, in our DFT code, 2 runs (49 to 74 atoms): 24 to 34 s each on one H200.", "RPBE relaxation of a bulk crystal, in our DFT code (1 atoms): 6 s on 8 vCPUs (AMD EPYC).", "RPBE single point, in our DFT code, 2 runs (49 to 74 atoms): 25 to 31 s each on one H200.", "r²SCAN relaxation of one of the parted halves, in our DFT code (25 atoms): 47 s on 8 vCPUs (AMD EPYC).", "r²SCAN single point, in our DFT code (25 atoms): 391 s on 8 vCPUs (AMD EPYC).", "PBEsol single point, in our DFT code (25 atoms): 221 s on 8 vCPUs (AMD EPYC).", "RPBE single point, in our DFT code (25 atoms): 206 s on 8 vCPUs (AMD EPYC).", "r²SCAN transmission in our DFT code, 2 runs (124 atoms): 54 to 142 s each on one H200.", "PBEsol transmission in our DFT code, 2 runs (124 atoms): 54 to 127 s each on one H200.", "LAK transmission in our DFT code, 2 runs (124 atoms): 61 to 148 s each on one H200."]}